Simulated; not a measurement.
{"formula": "Ca2NiN2", "space_group": "I4/mmm", "property": "lattice thermal conductivity", "of": {"temperature_K": 600}, "method": {"name": "the phonons' Boltzmann equation with three-phonon, four-phonon and isotope scattering but none by spins, and wave-like tunnelling between branches, on forces from r²SCAN", "program": "The DFT code, phono3py 4.13 and FourPhonon 1.3, with our own scripts for the force constants", "known_error": "In our test of r²SCAN near 300 K on 44 crystals that are bonded in three dimensions, it lay typically 13% above single crystals' measured values and 50% above polycrystals', and one in ten was off by a factor of 2. None of those was a metal or a magnet, or held hydrogen."}, "notes": ["The conductivity is a mean over directions, for the perfect lattice as it is at 0 K, whether or not that survives to this temperature.", "The force constants were fitted to the forces in 62 randomly displaced supercells, with Born charges found by perturbation theory with PBEsol+U, on the crystal as relaxed in that, with a U of 6.2 eV on Ni.", "The strongest bonds set the cubic forces' share, which says little of a loosely held atom.", "The carriers' medians are weighted by the heat that each mode carries, and that of the free path needn't be the product of the other two. These medians follow whichever modes still carry the heat, so more scattering can raise them.", "Branches are counted from the lowest at each wavevector.", "The phonons' mesh has 2,890 wavevectors, and a listed mode's share of the heat is that of all its equivalent wavevectors together. The modes nearest Γ also stand for the longer waves that the mesh misses, so their shares, and those of the lowest frequencies, depend on the mesh.", "Tunnelling between branches is in the conductivity, and is left out of the shares of the heat and of the medians.", "The grains' walls are taken to scatter every phonon. The values by axis within one grain have the bulk crystal's tunnelling.", "The heat capacity and the diffusivity too are the vibrations' alone.", "Wavevectors q are in the reciprocal axes of the conventional cell.", "The remaining notes are on the crystal's structure and ground state.", "r²SCAN can choose the wrong magnetic order, or give one to a crystal that really has none."], "caution": "The crystal's structure or ground state is in some doubt; see the notes after the results.", "values": {"conductivity_W_per_m_K": 6.7, "conductivity_by_axis_W_per_m_K": {"a": 5.8, "b": 5.8, "c": 8.5}, "isotopically_pure_conductivity_W_per_m_K": 6.9, "conductivity_in_100_nm_grains_W_per_m_K": 5.3, "conductivity_by_axis_within_one_100_nm_grain_W_per_m_K": {"a": 4.5, "b": 4.5, "c": 7.0}, "frequency_below_which_heat_is_carried_in_100_nm_grains_cm-1": {"50%": 126, "90%": 246}, "percent_of_heat_by_the_lowest_three_branches_in_100_nm_grains": 69, "lattice_thermal_diffusivity_mm2_per_s": 2.6, "isochoric_heat_capacity_MJ_per_m3_K": 2.56, "heat_carriers": {"median_free_path_nm": 15, "median_speed_km_per_s": 3.3, "median_lifetime_ps": 4.2, "percent_of_heat_capacity_that_carries_half_the_heat": 3.0}, "frequency_below_which_heat_is_carried_cm-1": {"50%": 112, "90%": 229}, "percent_of_heat_by_frequency_cm-1": {"0 to 50": 18, "50 to 100": 24, "100 to 150": 31, "150 to 200": 14, "200 to 250": 5, "250 to 300": 3, "over 300": 4}, "percent_of_heat_by_branch": {"1": 29, "2": 20, "3": 25, "4": 6, "5": 6, "6": 1, "7 to 15": 12}, "modes_that_carry_the_most_heat": [{"branch": 3, "at": "q = (1/17, 0, 0)", "equivalent_wavevectors": 4, "frequency_cm-1": 36, "speed_km_per_s": 6.5, "lifetime_ps": 37, "percent_of_heat": 3.4}, {"branch": 2, "at": "q = (1/17, 1/17, 0)", "equivalent_wavevectors": 4, "frequency_cm-1": 29, "speed_km_per_s": 3.7, "lifetime_ps": 100, "percent_of_heat": 2.6}, {"branch": 1, "at": "q = (1/17, 1/17, 1/5)", "equivalent_wavevectors": 8, "frequency_cm-1": 35, "speed_km_per_s": 3.6, "lifetime_ps": 49, "percent_of_heat": 2.2}, {"branch": 3, "at": "q = (1/17, 0, 1/5)", "equivalent_wavevectors": 8, "frequency_cm-1": 52, "speed_km_per_s": 6.8, "lifetime_ps": 12, "percent_of_heat": 2.1}, {"branch": 1, "at": "q = (1/17, 0, 0)", "equivalent_wavevectors": 4, "frequency_cm-1": 18, "speed_km_per_s": 3.3, "lifetime_ps": 75, "percent_of_heat": 1.8}, {"branch": 2, "at": "q = (1/17, 0, 1/5)", "equivalent_wavevectors": 8, "frequency_cm-1": 34, "speed_km_per_s": 4.4, "lifetime_ps": 14, "percent_of_heat": 1.0}, {"branch": 3, "at": "q = (2/17, 0, 1/5)", "equivalent_wavevectors": 8, "frequency_cm-1": 77, "speed_km_per_s": 6.0, "lifetime_ps": 8.6, "percent_of_heat": 0.9}, {"branch": 1, "at": "q = (0, 0, 1/5)", "equivalent_wavevectors": 2, "frequency_cm-1": 18, "speed_km_per_s": 3.2, "lifetime_ps": 72, "percent_of_heat": 0.8}], "heat_capacity_weighted_anharmonic_linewidth_percent_of_frequency": 2.8, "cubic_forces_at_classical_thermal_displacements_percent_of_harmonic": 27, "four_phonon_percent_of_heat_carrying_phonons_scattering": 14, "tunnelling_percent_of_conductivity": 4}, "structure": {"cell": {"a": 3.558, "c": 12.069}, "sites": [["Ca", "4e", 0, 0, 0.3476], ["Ni", "2a", 0, 0, 0], ["N", "4e", 0, 0, 0.1444]], "relaxed_in": "r²SCAN", "starting_structure": "a measured one from the Crystallography Open Database"}, "ground_state": {"method": "r²SCAN", "program": "dft", "energy_above_hull_meV_per_atom": 0, "magnetic_order": "antiferromagnetic"}, "notes_on_the_results": {"notes": ["The forces are those of the antiferromagnetic state that was calculated, at 0 K. Its spins then have less symmetry than the crystal, so the fit averages the force constants over their domains, and misses the harmonic forces by 1.1%. Heat that the spins carry is left out, and so is their scattering of phonons. That scattering would lower the lattice's part, above all where the spins are disordered. In our test at 300 K, MnF₂, MnO and MnTe, and NiO and Fe₂O₃ with a U, came out at 0.7 to 1.4 times their measured conductivities, but Cr₂O₃ at 3.4 times.", "The conductivity would be 21% higher without four-phonon scattering, and 1% lower in the relaxation-time approximation.", "Our own correction for the longest sound waves, which phono3py's mesh samples poorly, gives 7% of the conductivity.", "Tunnelling isn't calculated again for the mean values without four-phonon scattering, with one isotope of each element and in grains, but is held at 0.25 W/(m K).", "By the fitted force constants, the lowest optical mode at Γ is 171 cm⁻¹, moving the atoms mostly perpendicular to c, with 85% of its kinetic energy on Ca and 15% on N; and the lowest mode of the waves that double the cell, at the zone-boundary point q = (0, 0, 1), is 82 cm⁻¹, moving the atoms mostly perpendicular to c, with 75% of its kinetic energy on Ca and 25% on N.", "A separate calculation of its harmonic spectrum, by frozen waves, found no imaginary mode at its own wavevectors.", "The remaining notes are on the crystal's structure and ground state.", "Without a U, the gap in r²SCAN of a compound with moments on an open d shell can be several times too narrow."]}, "run_times": {"this_property": ["Drawing of randomly displaced supercells: 1 s on 4 vCPUs (Intel Xeon).", "r²SCAN single point, 66 runs (spin-polarised): from 14 s (30 atoms, 18 k-points) to 65 s (50 atoms, 24 k-points) on 16 vCPUs (AMD EPYC), summing to 28 min.", "PBEsol+U single point, 2 runs (10 atoms, spin-polarised): 8 s (75 k-points) and 12 s (256 k-points) on 4 vCPUs (AMD EPYC).", "PBEsol+U relaxation (10 atoms, 75 k-points, spin-polarised, 6 steps): 12 s on 4 vCPUs (AMD EPYC).", "PBEsol+U single point with band energies (10 atoms, 256 k-points, bands at 166 k-points, spin-polarised): 17 s on 16 vCPUs (AMD EPYC).", "PBEsol+U single point with band energies, 2 runs (10 atoms, 256 k-points, spin-polarised): 12 s (bands at 8 k-points) and 15 s (bands at 29 k-points) on 4 vCPUs (AMD EPYC).", "PBEsol+U DFPT permittivity and Born charges with their ground state (10 atoms, 160 k-points, 320-point k-mesh for the field's response in a reduced basis, 1,440-point k-mesh for the sum of the electric susceptibility, spin-polarised): 3.0 min on 16 vCPUs (AMD EPYC).", "phono3py and FourPhonon, phonon Boltzmann transport with three-phonon scattering and randomly sampled four-phonon processes, after a fit of force constants to given forces (5 atoms, 2,890 three-phonon q-points): 2.8 min on 16 vCPUs (AMD EPYC).", "Together these used 9.2 vCPU-hours."]}}